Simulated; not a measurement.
{"formula": "Cs2TiSnO4", "space_group": "Pmmn", "property": "Mössbauer parameters", "of": {"nucleus": "119Sn"}, "method": {"name": "r²SCAN", "program": "dft", "known_error": "In our tests its isomer shifts missed 27 measured ones by 0.12 mm/s on average, and its splittings were typically a quarter off, and too large for tin(II)."}, "notes": ["The parameters are for atoms at rest. Velocities are for the γ ray of 23.87 keV. The splitting has the sign of eQVzz, for the excited level's tabulated quadrupole moment Q of −132 mb (Stone, IAEA, INDC(NDS)-0833, 2021).", "The isomer shift is against CaSnO₃ or SnO₂, from the density at the nucleus by a straight line that is fitted to the measured shifts of 27 sites. How well it ranks similar crystals hasn't been tested.", "Spin–orbit coupling is left out, which can move the gradients at and beside Sn. In our tests it moved some heavy elements' by next to nothing, and Bi's in Bi₂Se₃ by over half.", "The remaining notes are on the crystal's structure and ground state.", "In a wide-gap oxide of Ti, V, Nb, Ta, Mo or W, the gap in r²SCAN is typically 0 to 15% below the measured edge of absorption, by our tests."], "structure": {"origin_choice": 2, "cell": {"a": 6.148, "b": 8, "c": 6.963}, "sites": [["Cs", "4e", 0.25, 0.512, 0.2079], ["Ti", "2a", 0.25, 0.25, 0.6227], ["Sn", "2b", 0.25, 0.75, 0.7224], ["O", "4e", 0.25, 0.0621, 0.7616], ["O", "4f", 0.5021, 0.25, 0.4731]], "relaxed_in": "r²SCAN", "starting_structure": "a calculated one from the Alexandria database"}, "values": {"sites": {"Sn": {"isomer_shift_mm_per_s": 2.7, "quadrupole_splitting_mm_per_s": 2.41, "Vzz_1e21_V_per_m2": -26.5, "asymmetry": 0.78, "Vzz_axis": "along c"}}}, "ground_state": {"method": "r²SCAN", "program": "dft", "energy_above_hull_meV_per_atom": 59, "magnetic_order": "none"}, "notes_on_the_results": {"notes": ["By Löwdin's projections, Sn's valence shell holds 1.44 s and 1.48 p electrons, of which the p orbital along the axis of Vzz holds 0.66 electrons, and the two across it 0.41 each on average. These counts move charge from anions to cations, so they compare only between sites with like neighbours, and to about 0.03 electron. In our tests such counts followed large changes of a gradient, but not always those of about 10%. In a few test crystals an s electron was worth about +3.6 mm/s of shift, and a p electron −0.4."]}, "run_times": {"this_property": ["r²SCAN single point with electric field gradients (16 atoms, 120 k-points): 15 s on 4 vCPUs (AMD EPYC).", "r²SCAN single point (16 atoms, 120 k-points): 23 s on 4 vCPUs (AMD EPYC).", "Together these used 2.5 vCPU-minutes."]}}